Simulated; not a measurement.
{"formula": "C12H32CuF2N4O4", "space_group": "P-1", "property": "orbital make-up of the electronic states", "method": {"name": "r²SCAN+rVV10, with Löwdin's projections of the states", "program": "our DFT code", "known_error": "In our tests on 61 crystals, our DFT code and VASP agreed within 0.05 eV on a centre and 1 point on a share nine times in ten, but another choice of orbitals often changes a share by 10 to 60% of itself, and typically moves a centre by 0.1 eV, or by 0.3 for an early metal's d and 0.7 for a metal's p."}, "notes": ["Our DFT code projects the states on free atoms' orbitals, made orthogonal by Löwdin's method, and our own script averages over energy, so counts and shares are approximate.", "A shell's centre is the mean energy of the middle 80% of its filled states, over all its element's atoms, and its marks are the means around their 10% and 90% points. Its count includes its share of the bonds, so a formally empty shell has one too.", "Energies are from the valence-band top, and states are counted down to −12 eV. A shell may have gaps between its marks, so its centre is a mean and needn't be a level. Weight in a distant band can pull a mark far out, and the centre too.", "The shares of the highest filled and the lowest empty state are means over any states that are degenerate with them. Those within 0.3 eV can differ, since a flatter band nearby can outweigh that state.", "The rest of the states lies in shells that aren't named, such as most elements' outer s, or in no orbital, as between the atoms. Most metals' empty p shells aren't projected on, so their neighbours' counts and shares take in part of that weight.", "The remaining notes are on the crystal's structure and ground state.", "Without a U, the gap in r²SCAN+rVV10 of a compound with moments on an open d shell can be several times too narrow.", "r²SCAN+rVV10 can choose the wrong magnetic order, or give one to a crystal that really has none."], "caution": "Some of these results are doubtful; see the notes after them.", "values": {"filled_shells": {"N 2p": {"electrons_per_atom": 4.1, "centre_eV": -6.09, "lower_mark_eV": -9.2, "upper_mark_eV": -2.4}, "H 1s": {"electrons_per_atom": 0.6, "centre_eV": -6.45, "lower_mark_eV": -10.1, "upper_mark_eV": -3.2}, "Cu 3d": {"electrons_per_atom": 9.4, "centre_eV": -2.73, "lower_mark_eV": -4.8, "upper_mark_eV": -1.8}, "C 2p": {"electrons_per_atom": 2.8, "centre_eV": -5.87, "lower_mark_eV": -9.8, "upper_mark_eV": -3.1}, "O 2p": {"electrons_per_atom": 4.9, "centre_eV": -4.71, "lower_mark_eV": -8.6, "upper_mark_eV": -2.0}, "F 2p": {"electrons_per_atom": 5.7, "centre_eV": -3.5, "lower_mark_eV": -5.6, "upper_mark_eV": -2.7}}, "shares_within_0.3_eV_of_the_valence_band_top_percent": {"N 2p": 49, "Cu 3d": 29, "H 1s": 6, "C 2p": 4, "O 2p": 1, "F 2p": 1, "the rest": 9}, "shares_within_0.3_eV_of_the_conduction_band_bottom_percent": {"Cu 3d": 51, "N 2p": 34, "H 1s": 4, "C 2p": 2, "the rest": 9}, "shares_of_the_highest_filled_state_percent": {"N 2p": 50, "Cu 3d": 29, "H 1s": 6, "C 2p": 4, "F 2p": 1, "O 2p": 1, "the rest": 9}, "shares_of_the_lowest_empty_state_percent": {"Cu 3d": 51, "N 2p": 34, "H 1s": 4, "C 2p": 2, "the rest": 9}, "other_spins_edge_below_the_valence_band_top_eV": 1.33, "other_spins_edge_above_the_conduction_band_bottom_eV": 2.49, "top_and_bottom_have_opposite_spins": true}, "structure": {"cell": {"a": 7.008, "b": 7.029, "c": 9.853, "alpha": 108.34, "beta": 93.48, "gamma": 112.21}, "sites": [["N", "2i", 0.0913, 0.8935, 0.1487], ["N", "2i", 0.1383, 0.8462, 0.8586], ["H", "2i", 0.0352, 0.2501, 0.8597], ["H", "2i", 0.0572, 0.2044, 0.482], ["H", "2i", 0.1385, 0.663, 0.6452], ["H", "2i", 0.1463, 0.0264, 0.6541], ["H", "2i", 0.1712, 0.7334, 0.8894], ["H", "2i", 0.1419, 0.5698, 0.2592], ["H", "2i", 0.202, 0.9506, 0.367], ["H", "2i", 0.2105, 0.848, 0.12], ["H", "2i", 0.232, 0.5705, 0.4307], ["H", "2i", 0.2819, 0.9721, 0.8684], ["H", "2i", 0.2969, 0.3196, 0.1367], ["H", "2i", 0.3673, 0.4453, 0.7645], ["H", "2i", 0.3874, 0.6698, 0.0186], ["H", "2i", 0.4369, 0.3291, 0.4392], ["H", "2i", 0.4864, 0.1834, 0.273], ["H", "2i", 0.486, 0.7299, 0.1826], ["Cu", "1a", 0, 0, 0], ["C", "2i", 0.0021, 0.1168, 0.3638], ["C", "2i", 0.0338, 0.7278, 0.7024], ["C", "2i", 0.1682, 0.0425, 0.3042], ["C", "2i", 0.172, 0.4681, 0.3145], ["C", "2i", 0.3419, 0.3997, 0.2573], ["C", "2i", 0.3727, 0.2405, 0.3222], ["O", "2i", 0.4685, 0.4053, 0.7063], ["O", "2i", 0.4633, 0.7956, 0.1119], ["F", "2i", 0.2282, 0.4964, 0.8687]], "relaxed_in": "r²SCAN+rVV10", "starting_structure": "a measured one from the Crystallography Open Database"}, "ground_state": {"method": "r²SCAN+rVV10", "program": "our DFT code", "energy_above_hull_meV_per_atom": 94, "magnetic_order": "ferromagnetic", "kind_of_order_is_decided_in_this_method": false}, "notes_on_the_results": {"notes": ["What a shell has below the lowest energy that is counted, as in the 2s bands of N, O and F, is left out, so its count can be short. That limit may run through a band here, so the marks and centres of H 1s may depend on it.", "The remaining notes are on the crystal's structure and ground state.", "The magnetic order is undecided, since the lowest states are too close to rank with confidence. The spins lie 7.0 Å or more apart and hardly couple, so they would be paramagnetic at all but the lowest temperatures."]}, "run_times": {"this_property": ["Our DFT code, r²SCAN+rVV10 single point with density of states (55 atoms, 48 k-points, 486-point k-mesh for the density of states, spin-polarised): 3.5 min on 16 vCPUs (AMD EPYC)."]}}